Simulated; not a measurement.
{"formula": "Rb2F3", "space_group": "Cmc2_1", "property": "relaxed structure and formation energy", "method": {"name": "r²SCAN", "program": "dft", "known_error": "On oxides and halides in our tests, it missed measured formation enthalpies by 0.07 eV per atom and volumes by 1% on average. Its competing phases and elements may have used any of our builds. Put on one zero, their energies agreed within 0.13 meV per atom in nine of ten, but about one magnetic run in fifty ended in another state."}, "notes": ["The hull is built from a list of measured and predicted phases of these elements, in the same method. Most of those were relaxed by a learned potential and then loosely by DFT, which in a few left the potential's cell as it was.", "A label such as F1 counts that element's sites, in the structure's order.", "The formation energy is relative to bcc Rb and F₂ molecules.", "Our list of phases has no other structure of this formula, so none was compared.", "Where the moments lie on non-metals, the gap in r²SCAN can be far narrower than a hybrid functional's.", "r²SCAN can choose the wrong magnetic order, or give one to a crystal that really has none."], "caution": "Some of these results are doubtful; see the notes after them.", "structure": {"cell": {"a": 7.148, "b": 7.796, "c": 7.125}, "sites": [["Rb", "8b", 0.2449, 0.1339, 0], ["F", "4a", 0, 0.0972, 0.3265], ["F", "4a", 0, 0.3404, 0.7913], ["F", "4a", 0, 0.4128, 0.2052]], "relaxed_in": "r²SCAN", "before_relaxation": {"source": "a calculated one from the Alexandria database", "space_group": "Cmc2_1", "cell": {"a": 7.346, "b": 7.893, "c": 7.28}, "sites": [["Rb", "8b", 0.2457, 0.1272, 0], ["F", "4a", 0, 0.1097, 0.3187], ["F", "4a", 0, 0.3166, 0.7769], ["F", "4a", 0, 0.4054, 0.215]]}}, "values": {"formation_energy_eV_per_atom": -2.321, "energy_above_hull_meV_per_atom": 50, "cohesive_energy_eV_per_atom": 3.15, "band_gap_eV": 1.08, "gap_is_direct": true, "least_direct_gap_eV": 1.08, "density_g_per_cm3": 3.81, "volume_Å3_per_atom": 19.85, "magnetic_order": "ferromagnetic", "kind_of_order_is_decided_in_this_method": false, "net_moment_μB_per_formula_unit": 1.0, "dimensions_of_bonding": 3, "is_polar": true, "nearest_neighbours_Å": {"F–F": 2.02, "Rb–F": 2.77}, "neighbours": {"Rb": "9 F at 2.77 to 3.28 Å", "F1": "1 F at 2.61 Å and 6 Rb (2 at 2.80, 2 at 2.93 and 2 at 3.04 Å)", "F2": "1 F at 2.02 Å and 6 Rb (2 at 2.77, 2 at 2.80 and 2 at 3.28 Å)", "F3": "1 F at 2.02 Å and 6 Rb (2 at 2.81, 2 at 2.90 and 2 at 3.15 Å)"}, "shortest_distances_of_other_pairs_Å": {"Rb–Rb": 3.5}, "lowest_mixture_of_other_formulas": [{"formula": "RbF2", "space_group": "I4/mmm", "share_of_atoms": 0.6, "formation_energy_eV_per_atom": -2.038, "structure_is_from": "Alexandria"}, {"formula": "RbF", "space_group": "Fm-3m", "share_of_atoms": 0.4, "formation_energy_eV_per_atom": -2.87, "structure_is_from": "the Materials Project"}], "energy_above_that_mixture_meV_per_atom": 50}, "notes_on_the_results": {"notes": ["DFT reaches this structure both by itself and after a learned potential has taken the relaxation's first steps. No distortion of lower symmetry was looked for, except any that an order of spins or orbitals brings, so the crystal may be unstable against one.", "The lowest orders that were compared lie within 1 meV per magnetic atom of each other, so in this method the crystal would order only below about 10 K, if at all, unless other pairs of spins couple more strongly.", "The magnetic order is undecided, since the lowest states are too close to rank with confidence.", "The gap depends on the order: in r²SCAN and on the same k-points, another state, with opposed spins and no net moment, has a gap that is 0.06 eV wider.", "The band gap is direct, at a point near k = (0, 0.45, 0). Both edges of the gap belong to the minority spin. Here k is in the reciprocal axes of the conventional cell."]}, "run_times": {"relaxation_and_ground_state": ["The learned potential PET-MAD, first guess at the structure, which DFT may not use (10 atoms): 12 s on 4 vCPUs (Intel Xeon).", "r²SCAN single point, 11 runs: from 4 s (10 atoms, 32 k-points, spin-polarised, light settings) to 30 s (20 atoms, 96 k-points, spin-polarised) on 4 vCPUs, summing to 2.8 min.", "r²SCAN single point (20 atoms, 16 k-points, spin-polarised, light settings): 8 s on 16 vCPUs (Intel Xeon).", "r²SCAN relaxation, 3 runs (10 atoms, spin-polarised): from 10 s (96 k-points, 2 steps) to 82 s (32 k-points, 7 steps) on 4 vCPUs, summing to 2.1 min.", "r²SCAN single point, 8 runs (spin-polarised, light settings): from 15 s (10 atoms, 32 k-points) to 22 s (20 atoms, 16 k-points) on 4 vCPUs (AMD EPYC), summing to 2.4 min.", "r²SCAN single point with band energies, 2 runs (10 atoms, 192 k-points, spin-polarised): 20 s (bands at 57 k-points) and 23 s (bands at 23 k-points) on 16 vCPUs (Intel Xeon).", "Together these used 43 vCPU-minutes."]}}